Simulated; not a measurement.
{"formula": "PbBeF4", "space_group": "Pnma", "property": "surface energy and band edges", "of": {"face": "(1 1 0)", "termination": "half a plane of Pb2F2, with 2 F at 0.25 Å, F at 0.57 Å, Be at 0.91 Å, Be at 1.44 Å, F at 1.78 Å, 2 F at 2.11 Å and Pb2F2 at 2.31 Å beneath it as cut"}, "method": {"name": "r²SCAN+rVV10 on a slab", "program": "dft"}, "notes": ["The cut leaves half of one plane on each side, and a face that ends in a whole plane can have very different values.", "The slab is bare and stoichiometric. A learned potential (PET-OMat) chose its cut and starting positions, from which r²SCAN+rVV10 relaxed it, with its middle held.", "The values leave out spin–orbit coupling.", "The remaining notes are on the crystal's structure and ground state.", "Without spin–orbit coupling, the gap in r²SCAN+rVV10 of a halide of Tl or Pb is typically about 10% too narrow.", "With spin–orbit coupling a gap in r²SCAN+rVV10 is usually too narrow, so it needn't be nearer the real one than the gap without."], "caution": "Some of these results are doubtful; see the notes after them.", "structure": {"cell": {"a": 8.736, "b": 5.334, "c": 6.996}, "sites": [["Pb", "4c", 0.2428, 0.25, 0.2512], ["Be", "4c", 0.0584, 0.25, 0.764], ["F", "4c", 0.1328, 0.25, 0.5622], ["F", "4c", 0.2003, 0.25, 0.9021], ["F", "8d", -0.0329, 0.0091, 0.7954]], "relaxed_in": "r²SCAN+rVV10", "starting_structure": "a calculated one from the Materials Project", "slab": {"atoms": 120, "thickness_A": 22.8, "surface_cell": {"a": 7.0, "b": 10.24, "gamma": 90.0}}}, "values": {"surface_energy_J_per_m2": null, "ionisation_energy_eV": null, "electron_affinity_eV": null}, "ground_state": {"method": "r²SCAN+rVV10", "program": "dft", "energy_above_hull_meV_per_atom": 58, "magnetic_order": "none"}, "notes_on_the_results": {"notes": ["More than 3.5 Å below the face, neighbouring atoms move 0.5 Å against each other as the slab relaxes, so it may no longer be a piece of this crystal. So its figures are unreliable, and none is given as a value.", "The cut breaks 5.6 Pb–F (2.32 Å) bonds per nm², besides 11.2 Pb–F (2.90 to 2.91 Å) contacts, for the two new faces together.", "The remaining notes are on the crystal's structure and ground state.", "The crystal's relaxation moved far from the starting structure.", "The crystal lies 58 meV per atom above another structure of this formula, one built by analogy with a form of SrBeF₄, in space group P2_1/c."], "on_the_method": {"known_error": "None applies, since it gives no value."}}, "run_times": {"this_property": ["The learned potential PET-OMat, first guess at the structure, which DFT may not use (24 atoms): 9 s on 4 vCPUs (Intel Xeon).", "The learned potential PET-OMat, screening and relaxations of candidate slabs, 3 runs (at most 128 atoms): from 3.3 min (1 face) to 14 min (13 faces) on 16 vCPUs, summing to 21 min.", "r²SCAN+rVV10 relaxation in a fixed cell, 10 runs (cell with vacuum): from 44 s (72 atoms, 9 k-points, 7 steps) to 4.5 min (144 atoms, 6 k-points, 17 steps) on 16 vCPUs (Intel Xeon), summing to 23 min.", "r²SCAN+rVV10 single point, 10 runs (cell with vacuum): from 30 s (72 atoms, 6 k-points) to 1.9 min (120 atoms, 6 k-points) on 16 vCPUs (Intel Xeon), summing to 9.5 min.", "r²SCAN+rVV10 single point, 4 runs: from 19 s (24 atoms, 48 k-points) to 64 s (48 atoms, 6 k-points, cell with vacuum) on 4 vCPUs (Intel Xeon), summing to 2.0 min.", "r²SCAN+rVV10 single point with band energies, 5 runs (cell with vacuum): from 83 s (72 atoms, 12 k-points, bands at 22 k-points) to 3.9 min (144 atoms, 6 k-points, bands at 14 k-points) on 16 vCPUs (Intel Xeon), summing to 13 min.", "r²SCAN+rVV10 single point with band energies (24 atoms, 24 k-points, bands at 1 k-point): 14 s on 4 vCPUs (Intel Xeon).", "HSE06 single point with band energies (24 atoms, 24 k-points, bands at 2 k-points): 21 s on 16 vCPUs (Intel Xeon).", "HSE06 single point (48 atoms, 6 k-points, cell with vacuum): 98 s on 16 vCPUs (Intel Xeon).", "Together these used 19 vCPU-hours.", "These runs were for 5 cuts of its faces together."]}}